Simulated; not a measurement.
{"material": "amorphous Hf₆₂Al₃₈ oxide", "family": "amorphous high-κ oxides", "design": {"base": "Hf", "second": "Al", "second_percent": 38, "third": null, "third_percent": 0, "fourth": null, "fourth_percent": 0, "nitrogen": 0}, "nominal_atomic_percent": {"Al": 13.52, "Hf": 22.06, "O": 64.41}, "method": "One cell of this glass, which learned potentials quenched from the melt and DFT then relaxed. One cell's values scatter about the glass's. Springs kept the hot anions from pairing. So fast a quench leaves more disorder than a real glass has, and the composition may really crystallise or unmix. VASP then calculated the cells in r²SCAN+rVV10 at one k-point, without spin. A cell counts as relaxed if no force is over 0.15 eV/Å. A learned potential proposes how the ions follow a strain or a field, and directions in which it slides are pinned. That can leave one cell's modulus a fifth too high. The moduli are Voigt's averages, an upper bound. Neighbours are counted within 1.32 times the cation's usual distance to its three nearest anions, and their means are over the cations. The mean bond length averages each kind of bond's median. The formation energy is from the elements' crystals and molecules, whose runs had their own cutoff and k-meshes, with no correction. The electrons' responses are plain r²SCAN's. The spectrum is of independent electrons on a finer mesh, with the empty bands raised by HSE06's shift. Tauc's line is fitted where α is 30,000 to 200,000 per cm, and no gap is given where it ends well below the cells' lowest transitions. The index is at 633 nm, from ε∞ in a finite field, with that spectrum's dispersion.", "check_against_measurements": {"summary": "Against measurements on dense films and bulk glasses of oxides and oxynitrides, this method's mean error, and its root-mean-square error in a change, were: density 1% low and 5% (45 cases); Young's modulus 18% low and 21% (29 cases); index 1% high and 3% (34 cases); dielectric constant κ 3% low and 37% (76 cases); Tauc gap 13% low and 23% (31 cases, and 1 with no value). Over amorphous materials of all sorts, they were 1% high and 2% for 50 bond lengths, and 1% high and 13% for 53 coordination numbers. No formation energy or thermal conductivity was compared.", "properties": {"density": {"bar": "met", "least_change_taken_as_resolved": "12%"}, "Young's modulus": {"bar": "missed, with an error in a change of 21% (23% among films), against a bar of 11% and 64% for predicting no change", "least_change_taken_as_resolved": "26%"}, "refractive index": {"bar": "missed, with an error in a change of 4.1% among films, against a bar of 3.5% and 19% for predicting no change", "least_change_taken_as_resolved": "7%"}, "dielectric constant κ": {"bar": "missed, with an error in a change of 37% (45% among films), against a bar of 15% and 90% for predicting no change", "least_change_taken_as_resolved": "57%"}, "Tauc gap": {"bar": "missed, with an error in a change of 23%, against a bar of 9% and 39% for predicting no change", "least_change_taken_as_resolved": "26%"}, "mean bond length": {"bar": "missed, with an error in a change of 2.7% among films, against a bar of 2% and 22% for predicting no change", "least_change_taken_as_resolved": "4%"}, "mean coordination number": {"bar": "missed, with an error in a change of 13% (15% among films), against a bar of 10% and 69% for predicting no change", "least_change_taken_as_resolved": "17%"}}}, "atoms_in_the_cell": {"Al": 14, "Hf": 23, "O": 67}, "density_g_per_cm3": 7.626, "youngs_modulus_gpa": 159.644, "mean_coordination": 5.757, "mean_bond_length_angstrom": 2.022, "formation_energy_ev_per_atom": -3.547, "bulk_modulus_gpa": 126.514, "shear_modulus_gpa": 61.892, "failures": [], "structure_from_the_learned_potential": {"cubic_cell_side_angstrom": 10.677, "positions_angstrom": {"Al": [[2.569, 6.022, 8.807], [0.418, 6.043, 6.45], [5.172, 1.234, 4.915], [0.232, 9.221, 6.282], [7.844, 5.116, 9.472], [0.601, 10.218, 3.765], [6.73, 5.593, 1.46], [9.175, 8.292, 10.197], [5.124, 4.442, 9.827], [6.617, 10.64, 9.673], [3.223, 9.278, 4.509], [10.503, 1.971, 6.369], [2.412, 9.366, 8.763], [1.246, 6.576, 3.43]], "Hf": [[1.229, 9.049, 1.016], [10.322, 5.686, 1.11], [2.663, 4.372, 0.955], [5.71, 9.363, 6.891], [2.941, 1.159, 3.003], [3.269, 1.426, 10.13], [6.145, 8.934, 1.708], [3.732, 6.5, 6.039], [0.83, 3.482, 3.912], [8.739, 0.131, 1.344], [6.207, 2.319, 8.06], [0.336, 3.816, 9.11], [8.237, 7.352, 7.425], [5.095, 4.297, 4.001], [8.293, 2.972, 3.141], [3.138, 2.997, 7.01], [8.364, 4.324, 6.183], [9.842, 0.103, 8.705], [4.762, 7.683, 9.543], [8.408, 7.193, 3.517], [5.857, 2.083, 1.273], [4.063, 7.118, 2.737], [8.251, 10.256, 4.89]], "O": [[5.03, 2.285, 6.283], [4.374, 3.265, 0.368], [4.628, 3.615, 8.341], [10.194, 4.776, 7.345], [3.636, 4.417, 5.478], [8.578, 6.787, 9.451], [4.577, 7.759, 0.912], [3.698, 5.512, 10.202], [4.258, 6.354, 7.963], [7.666, 9.062, 3.353], [3.663, 0.394, 4.707], [3.988, 0.927, 1.351], [2.172, 9.907, 2.797], [0.763, 5.409, 4.819], [9.666, 3.007, 5.112], [8.396, 6.239, 5.274], [0.919, 1.329, 3.682], [10.533, 2.037, 8.203], [1.179, 5.267, 10.384], [6.599, 0.204, 1.632], [7.964, 2.168, 1.346], [7.055, 3.861, 4.638], [8.159, 8.885, 0.863], [5.968, 9.196, 10.321], [2.638, 7.293, 4.337], [1.771, 2.742, 10.563], [2.12, 7.441, 1.953], [9.414, 4.454, 10.223], [10.335, 10.001, 10.46], [1.591, 9.612, 5.231], [0.895, 9.738, 7.921], [6.79, 3.596, 9.61], [6.455, 3.991, 2.181], [8.608, 1.003, 3.473], [6.416, 6.975, 2.489], [4.111, 5.114, 2.366], [1.948, 6.547, 7.093], [6.311, 7.875, 8.073], [3.005, 1.37, 8.183], [2.531, 7.737, 9.496], [10.294, 7.019, 2.941], [9.976, 9.217, 4.635], [4.649, 8.987, 3.241], [4.197, 8.531, 5.859], [7.895, 2.667, 7.157], [2.535, 3.098, 2.796], [2.309, 10.274, 10.349], [4.146, 9.347, 8.373], [2.087, 4.302, 8.198], [5.101, 2.162, 3.404], [10.47, 10.012, 2.171], [9.99, 3.728, 2.585], [10.236, 7.581, 6.703], [10.578, 7.558, 0.361], [6.493, 0.253, 7.937], [8.424, 5.806, 1.844], [7.566, 8.747, 6.108], [1.415, 2.646, 5.903], [6.324, 0.062, 5.305], [9.789, 0.287, 6.43], [5.118, 6.228, 4.526], [7.535, 5.373, 7.69], [8.852, 9.052, 8.541], [8.244, 0.606, 9.971], [1.271, 5.116, 2.331], [6.294, 5.795, 10.435], [5.49, 1.32, 9.958]]}}, "structure_relaxed_by_dft": {"cubic_cell_side_angstrom": 10.655, "positions_angstrom": {"Al": [[2.541, 6.018, 8.809], [0.412, 6.029, 6.438], [5.161, 1.232, 4.9], [0.227, 9.192, 6.268], [7.826, 5.102, 9.462], [0.599, 10.189, 3.748], [6.694, 5.59, 1.468], [9.156, 8.274, 10.175], [5.106, 4.442, 9.797], [6.611, 10.618, 9.657], [3.219, 9.26, 4.509], [10.464, 1.975, 6.362], [2.411, 9.368, 8.74], [1.247, 6.556, 3.427]], "Hf": [[1.239, 9.012, 0.995], [10.298, 5.668, 1.125], [2.666, 4.375, 0.957], [5.701, 9.34, 6.874], [2.943, 1.142, 2.982], [3.273, 1.438, 10.101], [6.129, 8.934, 1.697], [3.719, 6.478, 6.04], [0.849, 3.473, 3.901], [8.73, 0.126, 1.349], [6.193, 2.304, 8.041], [0.332, 3.809, 9.091], [8.207, 7.332, 7.414], [5.057, 4.271, 3.991], [8.277, 2.977, 3.133], [3.123, 2.983, 6.994], [8.341, 4.316, 6.156], [9.817, 0.101, 8.684], [4.752, 7.661, 9.531], [8.385, 7.199, 3.498], [5.86, 2.097, 1.255], [4.062, 7.113, 2.742], [8.23, 10.247, 4.884]], "O": [[5.022, 2.288, 6.263], [4.361, 3.265, 0.366], [4.603, 3.594, 8.329], [10.175, 4.756, 7.328], [3.598, 4.401, 5.468], [8.558, 6.768, 9.434], [4.555, 7.766, 0.916], [3.689, 5.516, 10.189], [4.245, 6.329, 7.96], [7.649, 9.073, 3.326], [3.645, 0.401, 4.709], [3.99, 0.921, 1.327], [2.175, 9.87, 2.783], [0.769, 5.396, 4.815], [9.643, 3.006, 5.09], [8.388, 6.213, 5.24], [0.925, 1.327, 3.645], [10.519, 2.03, 8.191], [1.177, 5.272, 10.356], [6.592, 0.218, 1.587], [7.968, 2.174, 1.337], [7.02, 3.844, 4.631], [8.144, 8.852, 0.872], [5.979, 9.163, 10.282], [2.635, 7.268, 4.335], [1.764, 2.744, 10.554], [2.117, 7.4, 1.951], [9.389, 4.441, 10.208], [10.313, 9.97, 10.439], [1.584, 9.584, 5.216], [0.885, 9.709, 7.904], [6.762, 3.59, 9.601], [6.445, 3.982, 2.176], [8.597, 1.002, 3.46], [6.385, 6.976, 2.498], [4.131, 5.116, 2.342], [1.933, 6.541, 7.098], [6.292, 7.841, 8.048], [2.992, 1.341, 8.148], [2.516, 7.743, 9.494], [10.274, 6.991, 2.934], [9.945, 9.189, 4.622], [4.641, 8.985, 3.25], [4.184, 8.504, 5.853], [7.891, 2.653, 7.143], [2.581, 3.103, 2.815], [2.305, 10.272, 10.323], [4.144, 9.337, 8.356], [2.087, 4.289, 8.188], [5.103, 2.139, 3.382], [10.453, 9.971, 2.162], [9.976, 3.732, 2.572], [10.203, 7.561, 6.688], [10.552, 7.537, 0.363], [6.492, 0.248, 7.92], [8.392, 5.805, 1.844], [7.546, 8.713, 6.072], [1.398, 2.637, 5.886], [6.308, 0.063, 5.3], [9.756, 0.29, 6.414], [5.114, 6.194, 4.535], [7.519, 5.347, 7.678], [8.822, 9.028, 8.517], [8.231, 0.606, 9.953], [1.278, 5.09, 2.337], [6.268, 5.795, 10.417], [5.481, 1.321, 9.924]]}}, "run_times": ["melt and quench on the learned potential PET-MAD-S 1.6 (with VASP's single points, to correct its pressure), 4 runs (101 to 104 atoms): 3,769 to 8,519 s each on 4 vCPUs (AMD EPYC, Intel Xeon).", "r²SCAN+rVV10 relaxation in VASP, 6 runs (101 to 104 atoms): 342 to 562 s each on 16 vCPUs (AMD EPYC, Intel Xeon).", "r²SCAN response to a field in VASP, 4 runs (101 to 104 atoms): 656 to 1,629 s each on 16 vCPUs (AMD EPYC, Intel Xeon).", "r²SCAN+rVV10 force constants in VASP, 4 runs (101 to 104 atoms): 468 to 982 s each on 16 vCPUs (AMD EPYC, Intel Xeon).", "r²SCAN+rVV10 elastic constants in VASP, 6 runs (101 to 104 atoms): 790 to 1,553 s each on 16 vCPUs (AMD EPYC, Intel Xeon).", "HSE06 levels in VASP, 4 runs (101 to 104 atoms): 134 to 232 s each on 16 vCPUs (AMD EPYC, Intel Xeon).", "r²SCAN optical spectrum in VASP, 4 runs (101 to 104 atoms): 490 to 878 s each on 16 vCPUs (AMD EPYC, Intel Xeon).", "melt and quench on the learned potential PET-MAD-S 1.6, 2 runs (104 atoms): 3,423 to 3,674 s each on 4 vCPUs (Intel Xeon)."]}